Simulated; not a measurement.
{"formula": "BaCo2S3", "space_group": "Cmcm", "property": "magnetic ordering temperature, exchange couplings and magnons", "method": {"name": "r²SCAN linear response, with a classical Monte Carlo", "program": "The DFT code and UppASD 6.0.2"}, "notes": ["These values belong to the calculated collinear order, which may well not be the real one, and another order would have others.", "The spins are turned slightly, with all the electrons free to relax, and the energy is mapped on E = −Σ J e·e over pairs of unit vectors, so a positive J favours parallel spins.", "The model leaves out anisotropy, which can hold a collinear order against a small gain.", "The Curie–Weiss temperature is much rougher than an ordering temperature, and can have the wrong sign where couplings compete.", "A coupling's neighbours are the number of such pairs that an atom of its first site has, on average.", "With the same couplings, quantum spins S would have mean-field and Curie–Weiss temperatures (S + 1)/S times as large as these classical ones.", "The remaining notes are on the crystal's structure and ground state.", "r²SCAN's large moments can open a gap in a chalcogenide or pnictide of Fe, Co or Ni that is really a metal, as FeSe is, though a real gap may also be over twice as wide.", "r²SCAN can choose the wrong magnetic order, or give one to a crystal that really has none."], "caution": "Some of these results are doubtful; see the notes after them.", "structure": {"cell": {"a": 8.892, "b": 11.063, "c": 5.395}, "sites": [["Ba", "4c", 0, 0.1873, 0.25], ["Co", "8e", 0.3411, 0, 0], ["S", "4c", 0, 0.6096, 0.25], ["S", "8g", 0.209, 0.8803, 0.25]], "relaxed_in": "r²SCAN", "starting_structure": "a calculated one from the Alexandria database"}, "values": {"neel_temperature_K": null, "mean_field_temperature_K": null, "curie_weiss_temperature_K": -764, "model_keeps_the_order": false, "magnon_bandwidth_meV": null, "mean_spins_with_what_they_induce_μB": {"Co": 2.49}, "chief_couplings": [{"pair": "Co–Co", "distance_Å": 2.7, "neighbours": 2, "spins": "opposed", "J_meV": -53.7}, {"pair": "Co–Co", "distance_Å": 2.83, "neighbours": 1, "spins": "parallel", "J_meV": -42.5}, {"pair": "Co–Co", "distance_Å": 3.91, "neighbours": 2, "spins": "opposed", "J_meV": -14.6}, {"pair": "Co–Co", "distance_Å": 5.4, "neighbours": 2, "spins": "parallel", "J_meV": -15.9}, {"pair": "Co–Co", "distance_Å": 6.09, "neighbours": 2, "spins": "parallel", "J_meV": 12.2}, {"pair": "Co–Co", "distance_Å": 7.9, "neighbours": 2, "spins": "half opposed", "J_meV": -2.4}, {"pair": "Co–Co", "distance_Å": 7.9, "neighbours": 2, "spins": "half opposed", "J_meV": -0.1}]}, "ground_state": {"method": "r²SCAN", "program": "dft", "energy_above_hull_meV_per_atom": 55, "magnetic_order": "antiferromagnetic", "kind_of_order_is_decided_in_this_method": false}, "notes_on_the_results": {"notes": ["In this calculation it is an insulator, with a gap of 0.35 eV. That is judged on a k-mesh, between whose points so narrow a gap may close.", "All of one atom's couplings add up to: Co +88.7 meV. In such a sum each counts as positive where it favours this order. The model fades them out between 7 and 14 Å, and each sum is of the faded ones, though the chief couplings are given whole. In the model, parallel spins lie 143 meV per spin above this order, with the structure held.", "Cooled in UppASD, the model ends in a spiral or canted state, 16 meV per spin below this order. That gain is 26.4% of the cooled state's energy. In that state the Co–Co pairs at 2.70 Å that are opposed in this order have a mean cosine of −0.31, and the Co–Co pairs at 2.83 Å that are parallel in this order have a mean cosine of −1.00.", "In a classical Monte Carlo (UppASD) the cooled state orders at 155 K, against 462 K in mean field. Since that state isn't the collinear order that was calculated, neither of its temperatures is given as a value. Couplings from small turns may not hold so far from the calculated order, so they suggest only that turning some spins would lower it.", "The response is on a k-mesh of 60 points, with a smearing of 0.05 eV.", "The remaining notes are on the crystal's structure and ground state.", "The magnetic order is undecided, since the runs disagree on how the lowest states rank.", "In its magnetic order, a distortion strains the crystal by up to 0.3% and shifts atoms by up to 0.05 Å, which is averaged out in the structure that is given."]}, "run_times": {"this_property": ["r²SCAN single point (24 atoms, 36 k-points, spin-polarised, light settings): 11 s on 16 vCPUs (AMD EPYC).", "r²SCAN single point with exchange couplings (24 atoms, 60 k-points, spin-polarised): 18 min on 16 vCPUs (Intel Xeon).", "UppASD, classical Heisenberg Monte Carlo temperature scan with the model's ground state (8 spins and 668 couplings per cell, supercells of some thousands of spins): 5.0 min on 2 vCPUs (AMD EPYC).", "Together these used 4.9 vCPU-hours."]}}